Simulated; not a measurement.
{"formula": "Hf2Se3S", "space_group": "Pmn2_1", "property": "spin–orbit splittings at the band edges", "method": {"name": "r²SCAN with spin–orbit coupling", "program": "dft", "known_error": "In our tests on 11 semiconductors with no atom heavier than tellurium, r²SCAN's split-off energies were typically 5% under the measured ones (in Carrier and Wei, arXiv:cond-mat/0403409), while its gaps are usually too narrow, and its spin splittings have had only one test against measurement (Sakano et al., arXiv:1205.3005)."}, "notes": ["The bands, and so the gap, were made self-consistent with spin–orbit coupling, with no atom moved.", "Coordinates of k are in the reciprocal axes of the conventional cell.", "The remaining notes are on the crystal's structure and ground state.", "With spin–orbit coupling a gap in r²SCAN+rVV10 is usually too narrow, so it needn't be nearer the real one than the gap without."], "caution": "The crystal's structure or ground state is in some doubt; see the notes after the results.", "structure": {"cell": {"a": 3.722, "b": 6.443, "c": 12.455}, "sites": [["Hf", "2a", 0, 0.0803, 0], ["Hf", "2a", 0, 0.4147, 0.499], ["Se", "2a", 0, 0.4162, 0.1248], ["Se", "2a", 0, 0.7489, 0.8717], ["Se", "2a", 0, 0.7501, 0.3727], ["S", "2a", 0, 0.0838, 0.6103]], "relaxed_in": "r²SCAN+rVV10", "starting_structure": "a calculated one from the Open Quantum Materials Database"}, "values": {"r²SCAN_gap_without_the_coupling_eV": 0.92, "r²SCAN_gap_with_the_coupling_eV": 0.79, "valence_top_at": "Γ", "conduction_bottom_at": "near k = (0.49, 0.5, 0)", "valence_spin_splitting_meV": 0, "valence_spin_splitting_coefficient_α_eV_Å": "under 0.05", "conduction_spin_splitting_meV": 2}, "measured": ["Measured on Hf2Se3S (alloy, P-3m1): band gap 1.35 eV (300 K, optical absorption edge)."], "ground_state": {"method": "r²SCAN+rVV10", "program": "dft", "energy_above_hull_meV_per_atom": 6, "magnetic_order": "none"}, "notes_on_the_results": {"notes": ["Without the coupling, neither edge is a threefold level that lies clear of the other bands, so no split-off energy is given.", "Spins at the valence edge: the band's two branches lie within 1 meV of each other. Near Γ they have no splitting that is linear in k, or one with a coefficient under 0.05 eV Å. The fit gives about 0.045, which is too small to be resolved here.", "Spins at the conduction edge: the band's two branches lie 1.9 meV apart. The edge lies 0.023 Å⁻¹ from the zone-boundary point k = (0.5, 0.5, 0), where time reversal makes them meet, and 2.5 meV lower than the band there. That is more than the splitting, so the edge has been moved by something else, and no linear coefficient describes it.", "The remaining notes are on the crystal's structure and ground state.", "At its size, the gap in r²SCAN+rVV10 is typically 20 to 40% too narrow, by our tests, and can be under half the real one."]}, "run_times": {"this_property": ["r²SCAN single point, 2 runs (12 atoms): 15 s (30 k-points) and 28 s (150 k-points) on 4 vCPUs (AMD EPYC).", "r²SCAN single point with band energies (12 atoms, 80 k-points, bands at 98 k-points): 26 s on 16 vCPUs (AMD EPYC).", "r²SCAN single point with band energies, 3 runs (12 atoms, 80 k-points): from 23 s (bands at 5 k-points) to 27 s (bands at 7 k-points) on 4 vCPUs (AMD EPYC), summing to 76 s.", "r²SCAN+SOC single point with band energies (12 atoms, 60 k-points, with a search for the band edges over many further k-points): 76 s on 16 vCPUs (AMD EPYC).", "Together these used 35 vCPU-minutes."]}}